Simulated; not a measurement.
{"property": "capture of carriers at a defect's level", "host": "α-Al₂O₃", "formula": "Al2O3", "space_group": "R-3c", "defect": "Os on a site of Al", "symbol": "Os_Al", "level": "(-4/-5)", "method": "Every value is calculated by DFT, and not measured, in our plane-wave PAW DFT code. Each is under its method's name: the screened hybrid HSE06; DD-r²SCAN, which is r²SCAN with a share of 1/ε∞ = 0.322 of unscreened exact exchange; the middle-range hybrid HISS; or plain r²SCAN, whose gap is too narrow. The cell has 190 sites, on r²SCAN's lattice, with one mean-value k-point and smooth cutoffs centred on 510 eV (HSE06 and HISS) and 540 eV (DD-r²SCAN and r²SCAN). Each charge's start came from a search of many sites, shapes and spins in r²SCAN and HSE06. HSE06 relaxed those starts. To find two states that a downhill path joins, one charge's structure is then given the other charge and relaxed. Each method relaxed both states at those spins, and followed each along the line through the minima, with closed shells kept unpolarised. Lower electronic states were searched for at both minima's structures, and not at the other points. The points take a looser SCF tolerance than the default, which moved a test's energy by under 0.2 meV. Where the carrier leaves its orbital on the defect, the difference of the two curves is extended as a straight line. Levels have Kumagai and Oba's correction (Phys. Rev. B 89, 195205), and count from that method's own band edges. The ions beyond the cell are added, as a second vibration that a point charge displaces, to the relaxation energies, Huang–Rhys factors, light, barriers and cross-sections. Cross-sections follow Alkauskas, Yan and Van de Walle (Phys. Rev. B 90, 075202), on each method's anharmonic curves. All take HSE06's electron–phonon coupling with the bands within 26 meV of the edge, uncorrected for the cell's charge, and a point charge's Sommerfeld factor at HSE06's harmonic mean mass. That analysis is by our own code. There is no spin–orbit coupling, dispersion term, vibrational entropy or narrowing of the gap by vibrations.", "lab_check": {"result": "This kind missed most of the marks that were set before it was compared with measurements. Only its levels passed. The figures are HSE06's, mostly for Si, Ge and GaN, and no gate oxide or silicon nitride was checked.", "levels": "Passed in HSE06 and DD-r²SCAN, and missed in the other two. 55 of 57 were found, and missed by 0.13 eV on average (10% of the gap), and by up to 0.67. DD-r²SCAN's missed by 0.13, HISS's by 0.18 and r²SCAN's by 0.28. Differences within a host missed by 0.14 eV, which is 90% of their mean size, though those over 0.2 eV had the right sign in 93% of pairs. The only three in oxides (Ga₂O₃ and ZnO) were all about 0.4 eV too shallow (34 to 71% of their depth). HSE06's gaps of GaN and AlN are 8% too narrow, and the other hybrids' 5 to 16% too wide. Oxides' gaps may be further off.", "relaxation_energies": "Missed. 20 were too large by 0.17 eV on average (53% of the measured mean), as an offset and not a factor, and the other hybrids' were larger still. In GaN about 0.07 eV of that comes from how the measured ones are defined. Changes within a host were good to 28%, and those over 0.1 eV had the right sign in 96% of pairs. Ten phonon energies were 37% too low, largely as they leave out the ions beyond the cell.", "light": "Missed. All 16 energies were too low, by 0.45 eV on average (17%; DD-r²SCAN's missed by 12% and HISS's by 11%) and by up to 1.3 in ZnO, though changes over 0.2 eV within a host all had the right sign. Ten widths in GaN were within 11% on average, but their order was unreliable.", "cross_sections": "Missed badly. 30 of 44 got a value. The 16 that release under three times their relaxation energy were off by a median factor of 10, and by up to 10⁵. The other 14 were off by a median factor of about 6,000, and by up to 10¹⁰ or more, nearly all too low, as were all 7 at attractive centres.", "barriers": "Missed. The cross-sections' own had a value for only 11, which missed by 0.02 eV on average, or as much as their size. Of the 16 classical barriers on the curves, 8 were under 0.1 eV, and the rest were 0.12 to 2.3 eV. So a high barrier or a small cross-section here doesn't show that the real capture is slow."}, "known_error": "A random sample, of 69 levels of 25 defects, was repeated in HSE06 in a cell about twice as large, at one k-point. In gaps over 2 eV the levels moved by 0.3% of the gap on average, the relaxation energies by 1.5% of their mean and the barriers by 5% of theirs. In narrower gaps those were 1.3%, 7% and 27%, the last mostly in a few cases. Cross-sections typically moved under twofold, but at worst by over 10⁵ (in Ge). By the later, fuller set of those repeats, about one in nine distances between the minima, and one in seven Huang–Rhys factors, moved by 10% or more. Searching 26 crossings in all coordinates changed their barriers by about 20% of their mean, and lowered 5 by over 0.1 eV. In a small cell, VASP's HSE06 repeated 172 sums of the two relaxation energies to 0.3% of their mean in the wider gaps, and to 0.5% in the narrower. In one more it ended in another electronic state, and was 55% higher. A barrier that rests on an extended curve is rough. Searching 47 defects again, with three times the random moves, found a state that was over 0.1 eV lower at 5 of their 154 stable charges (3%), all in oxides.", "definitions": "Q is the mass-weighted distance along the straight line from the higher charge's minimum (x = 0) to the lower's (x = 1). A charge's relaxation energy is its energy at the other's structure above its own minimum. Its phonon energy is from the cell's curvature along Q about that minimum, and its Huang–Rhys factor counts the phonons in its relaxation. A barrier on the curves is the least classical energy at which the two states meet, with the carrier at its band's edge. Tunnelling or a crossing off the line can make a real activation energy far lower, and a repulsive centre's field adds to it. Marcus's is (released − λ)²/4λ, for the mean relaxation energy λ, where the two are within twofold. A capture is inverted if it releases more than the final charge's relaxation energy. Light's energies are vertical ones, between the level and that band's edge. They're given where they lie in the gap and both charges keep the carrier on the defect, and don't show that it glows. A width is at half height, for a Gaussian. It takes one vibration along the line for all those in the cell, and so is narrower than they would give wherever soft and stiff ones both take part. A cross-section is for direct capture by many phonons alone, into one final structure, and is the coefficient over √(3kT/m), with the density-of-states mass. It leaves out capture through excited or hydrogen-like states, other vibrations, Auger capture and light, so a real one can be far larger. The carrier is taken to be in its band, though many oxides trap holes by themselves. A host's atom between the sites, with an empty site beside it, has sometimes just swung aside by about 1 Å, with its bonds whole. A small v is a vacancy.", "notes_with_values_in_HSE06_unless_they_name_another_method": ["Some of these results are doubtful; see the notes after them."], "band_gap_eV": {"HSE06": 8.11, "DD-r²SCAN": 10.15, "HISS": 9.45, "r²SCAN": 7.15}, "level_above_valence_band_eV": {"HSE06": 6.62, "DD-r²SCAN": 7.57, "HISS": 7.29, "r²SCAN": 5.77}, "distance_between_the_minima_u½Å": {"HSE06": 4.21, "DD-r²SCAN": 4.3, "HISS": 4.33, "r²SCAN": 4.02}, "longest_move_of_an_atom_Å": {"HSE06": 0.26, "DD-r²SCAN": 0.27, "HISS": 0.27, "r²SCAN": 0.25}, "part_of_each_relaxation_energy_from_ions_beyond_the_cell_eV": 0.39, "states": [{"charge": -4, "net_spin_μB": 1, "structure_in_HSE06": "One Al lies between the sites, with 3 O at 1.77 to 1.79 Å. One O lies between the sites, with 4 Al at 1.83 to 1.97 Å and 3 O at 2.17 to 2.28 Å. One Os lies 0.57 Å from a 6-fold site of Al, with 5 O at 2.11 to 2.35 Å and 3 Al at 2.41 to 2.64 Å. One O lies between the sites, with 3 Al at 1.84 to 1.85 Å, 3 O at 2.17 to 2.30 Å and 1 Os at 2.35 Å. A 4-fold site of O is empty, 2.43 Å from the Al, 4.62 Å from the O and 1.29 Å from the Os. A 4-fold site of O is empty, 4.31 Å from the Al, 1.12 Å from the O and 2.54 Å from the Os. A 6-fold site of Al is empty, 1.15 Å from the Al, 6.38 Å from the O and 3.56 Å from the Os.", "relaxation_energy_eV": {"HSE06": 1.78, "DD-r²SCAN": 1.76, "HISS": 1.85, "r²SCAN": 1.65}, "phonon_energy_meV": {"HSE06": 28, "DD-r²SCAN": 28, "HISS": 28, "r²SCAN": 28}, "Huang_Rhys_factor": {"HSE06": 53.0, "DD-r²SCAN": 52.0, "HISS": 56.0, "r²SCAN": 48.0}}, {"charge": -5, "net_spin_μB": 2, "structure_in_HSE06": "One Al lies between the sites, with 3 O at 1.78 to 1.79 Å. One O lies between the sites, with 4 Al at 1.81 to 1.94 Å and 3 O at 2.17 to 2.29 Å. One Os lies 0.84 Å from a 6-fold site of Al, with 5 O at 2.26 to 2.73 Å and 4 Al at 2.38 to 2.61 Å. One O lies between the sites, with 3 Al at 1.79 to 1.83 Å and 3 O at 2.17 to 2.30 Å. A 4-fold site of O is empty, 2.50 Å from the Al, 4.58 Å from the O and 1.04 Å from the Os. A 4-fold site of O is empty, 4.43 Å from the Al, 1.10 Å from the O and 2.81 Å from the Os. A 6-fold site of Al is empty, 1.04 Å from the Al, 6.37 Å from the O and 3.41 Å from the Os.", "relaxation_energy_eV": {"HSE06": 2.03, "DD-r²SCAN": 2.16, "HISS": 2.16, "r²SCAN": 1.97}, "phonon_energy_meV": {"HSE06": 28, "DD-r²SCAN": 28, "HISS": 28, "r²SCAN": 29}, "Huang_Rhys_factor": {"HSE06": 63.0, "DD-r²SCAN": 66.0, "HISS": 67.0, "r²SCAN": 59.0}}], "electron_capture": {"reaction": "Os_Al(-4) + e⁻ → Os_Al(-5)", "centre": "repulsive", "energy_released_eV": {"HSE06": 1.49, "DD-r²SCAN": 2.58, "HISS": 2.15, "r²SCAN": 1.38}, "barrier_on_the_curves_eV": {"HSE06": 0.04, "DD-r²SCAN": 0.02, "HISS": 0.0, "r²SCAN": 0.04}, "Marcus's_barrier_eV": {"HSE06": 0.02, "DD-r²SCAN": 0.05, "HISS": 0.0, "r²SCAN": 0.03}, "emitted_light_eV": {"DD-r²SCAN": 0.42}, "absorbed_light_that_frees_the_carrier_eV": {"HSE06": 3.27, "DD-r²SCAN": 4.34, "HISS": 4.0, "r²SCAN": 3.03}, "doubts_on_the_cross_section": "A point charge overstates the repulsion of so heavy or weakly screened a carrier.", "direct_multiphonon_cross_section_at_300_K_cm²": {"HSE06": 1e-22, "DD-r²SCAN": 2.2e-22, "HISS": 3.7e-22, "r²SCAN": 6.9e-23}, "its_range_among_the_hybrids_in_decades": 0.6, "in_HSE06": {"coupling_eV_per_u½Å": 0.0087, "coupling_taken_at": "Os_Al(-5)", "Sommerfeld_factor_at_300_K": 3e-07, "coefficient_at_300_K_cm³_per_s": 1.9e-15, "cross_section_cm²": {"150 K": "under 1e-24", "450 K": 9.1e-22}, "its_activation_energy_near_300_K_eV": 0.15}}, "hole_capture": {"reaction": "Os_Al(-5) + h⁺ → Os_Al(-4)", "centre": "attractive", "energy_released_eV": {"HSE06": 6.62, "DD-r²SCAN": 7.57, "HISS": 7.29, "r²SCAN": 5.77}, "barrier_rests_on_an_extended_curve_in": "HSE06, DD-r²SCAN, HISS and r²SCAN", "barrier_on_the_curves_eV": {"HSE06": "over 2.5", "DD-r²SCAN": "over 2.5", "HISS": "over 2.5", "r²SCAN": "over 2.5"}, "Marcus's_barrier_eV": {"HSE06": "over 2.5", "DD-r²SCAN": "over 2.5", "HISS": "over 2.5", "r²SCAN": 2.16}, "emitted_light_eV": {"HSE06": 4.84, "DD-r²SCAN": 5.81, "HISS": 5.44, "r²SCAN": 4.12}, "its_width_at_0_K_eV": {"HSE06": 0.61, "DD-r²SCAN": 0.61, "HISS": 0.62, "r²SCAN": 0.6}, "absorbed_light_that_frees_the_carrier_eV": {"DD-r²SCAN": 9.73}, "doubts_on_the_cross_section": "In HSE06 the capture releases over three times its relaxation energy, where one vibration gives far too little, and other routes usually take over. An attractive centre often captures much faster through its hydrogen-like states.", "direct_multiphonon_cross_section_at_300_K_cm²": {"HSE06": "under 1e-24", "DD-r²SCAN": "under 1e-24", "HISS": "under 1e-24", "r²SCAN": "under 1e-24"}, "in_HSE06": {"coupling_eV_per_u½Å": 0.0029, "coupling_taken_at": "Os_Al(-4)", "Sommerfeld_factor_at_300_K": 77.0}}, "agreement_between_methods": {"the_level_lies": {"in the gap's upper half": "HSE06, DD-r²SCAN, HISS and r²SCAN"}, "the_lower_barrier_on_the_curves_is": {"the electron's": "HSE06, DD-r²SCAN, HISS and r²SCAN"}, "the_electron's_capture_is": {"not inverted": "HSE06, HISS and r²SCAN", "inverted": "DD-r²SCAN"}, "the_hole's_capture_is": {"inverted": "HSE06, DD-r²SCAN, HISS and r²SCAN"}, "range_of_λ_among_the_hybrids_as_percent_of_its_mean": 5}, "atoms_in_HSE06": {"orbital_that_takes_the_carrier": "By Löwdin's projections at x = 0.5 and one k-point, which can make like atoms differ, it has 66% on Os1 (mostly d), 9% on O7 (mostly p) and 8% on O6 (mostly p), and 1% on the half of the atoms that is furthest from the defect.", "bonds_and_near_distances_that_change_most_Å_from_-4_to_-5": ["Os1–O2 2.353 → 2.728", "O7–Os1 2.115 → 2.354", "O6–Os1 2.109 → 2.344", "O6–Al6 2.204 → 1.971", "O7–Al2 2.062 → 1.910", "O8–Os1 2.325 → 2.445"], "columns": "atom | place at x = 0, in Å from the defect's middle | move to x = 1, in Å | moments at x = 0 and 1, in μB | Bader charges likewise", "nearest_atoms": ["O1 | 1.13 -0.90 -2.81 | -0.03 0.02 0.00 | 0.00 0.00 | -1.72 -1.73", "Os1 | -0.42 0.74 -0.21 | -0.12 0.17 0.17 | 0.73 1.52 | -0.94 -1.50", "O2 | 0.20 -1.42 -0.91 | 0.02 -0.14 -0.03 | 0.02 0.02 | -1.63 -1.68", "Al1 | -0.29 0.38 2.17 | 0.00 0.03 0.10 | 0.01 0.01 | 2.50 2.49", "Al2 | 1.98 -0.98 -1.20 | -0.05 0.03 -0.01 | 0.00 0.01 | 2.59 2.59", "Al3 | -0.16 -2.26 -2.51 | 0.01 -0.04 -0.02 | 0.00 0.00 | 2.58 2.59", "O3 | -2.01 0.36 2.56 | -0.02 -0.03 0.05 | 0.01 0.00 | -1.75 -1.75", "O4 | 0.51 -1.19 2.32 | 0.01 0.01 0.00 | 0.00 0.00 | -1.74 -1.74", "O5 | 0.79 1.76 2.50 | 0.06 0.00 0.04 | 0.00 0.01 | -1.76 -1.76", "Al4 | -2.56 1.61 1.08 | -0.04 0.02 0.02 | 0.00 0.02 | 2.48 2.48", "Al5 | -0.10 -2.25 0.70 | 0.01 0.02 -0.01 | 0.01 0.01 | 2.58 2.58", "Al6 | -0.10 0.41 -3.27 | -0.06 -0.01 0.06 | 0.00 0.01 | 2.58 2.58", "Al7 | -0.18 3.05 1.53 | -0.02 -0.06 -0.03 | -0.01 0.00 | 2.53 2.52", "Al8 | 2.00 -1.01 -4.57 | -0.03 0.01 0.03 | 0.00 0.00 | 2.59 2.58", "O6 | -1.76 0.38 -1.81 | 0.05 -0.08 -0.18 | 0.00 0.05 | -1.58 -1.67", "O7 | 1.56 0.29 0.37 | 0.12 -0.10 -0.06 | 0.00 0.07 | -1.58 -1.66", "O8 | 0.60 1.67 -2.08 | -0.01 0.01 0.02 | 0.07 0.07 | -1.66 -1.68"]}, "curves_in_HSE06": {"columns": "x | Q in u½Å | the cell's energy in eV above its own minimum, of Os_Al(-4) | of Os_Al(-5). Brackets mark a point that the curve leaves out, as one charge's electrons are changing their state there or before it, and a dash one that wasn't obtained.", "points": ["-1.14 | -4.80 | 2.626 | –", "-0.86 | -3.63 | 1.421 | –", "-0.58 | -2.45 | 0.618 | (3.781)", "-0.30 | -1.26 | 0.156 | 2.736", "0.00 | 0.00 | 0.000 | 1.639", "0.25 | 1.05 | 0.099 | 0.922", "0.50 | 2.10 | 0.381 | 0.409", "0.75 | 3.16 | 0.823 | 0.102", "1.00 | 4.21 | 1.385 | 0.000", "1.29 | 5.44 | 2.182 | 0.140", "1.60 | 6.76 | (3.087) | 0.605", "1.92 | 8.06 | – | 1.412", "2.23 | 9.38 | – | 2.620"]}, "host_crystal": {"primitive_cell_Å": ["-4.7596 0.0000 0.0000", "2.3798 -4.1219 0.0000", "-2.3798 1.3740 4.3321"], "supercell_matrix": [[-2, -3, -1], [0, 2, -1], [3, 0, -1]], "nearest_image_Å": 12.7, "means_over_directions_in_r²SCAN": {"optical_permittivity": 3.1, "static_permittivity": 10.1, "mean_longitudinal_optical_phonon_meV": 108}, "masses_of_one_band_and_valley_in_HSE06": {"electron": {"density_of_states": 0.38, "harmonic_mean": 0.38}, "hole": {"density_of_states": 2.1, "harmonic_mean": 0.9}}}, "notes_on_the_results": {"notes_with_values_in_HSE06_unless_they_name_another_method": ["This Os_Al(-4) lies 0.81 eV above the lowest that was found at that charge, and so is metastable. The level between the two charges' lowest states is at 7.43 eV from the valence band's edge.", "Os_Al(-4) is never the lowest charge (a negative U), by at least 0.62 eV: -3 and -5 are equal at 8.05 eV from the valence band's edge.", "The search for starts, in HSE06 or r²SCAN, met a state well under its own lowest Os_Al(-5), at this charge or another, in which the host had rearranged further or another defect had formed. That state wasn't taken as a start.", "At the other charge's structure Os_Al(-5) has a lower electronic state than the one whose values are given: by 0.06 eV in HSE06 (net spin 0 μB).", "In HSE06, DD-r²SCAN, HISS and r²SCAN the charge correction of Os_Al(-4) is large or fits poorly, so the level is less sure.", "In HSE06, DD-r²SCAN, HISS and r²SCAN the charge correction of Os_Al(-5) is large or fits poorly, so the level is less sure."]}, "run_times": ["HSE06 relaxation and search for lower electronic states in our DFT code, 3 runs (190 atoms): 24 to 33 s each on one H200.", "HSE06 relaxation and search for lower electronic states in our DFT code (190 atoms): 34 s on one H100.", "HSE06 in our DFT code: both charges' relaxations, the points of both curves, and the searches for lower electronic states (190 atoms): 234 s on one H100.", "HSE06 relaxation of the perfect supercell, and band edges in the primitive cell, in our DFT code (190 atoms): 22 s on one H200.", "HSE06 electron–phonon couplings with the band edges in our DFT code (190 atoms): 142 s on one H100.", "DD-r²SCAN in our DFT code: both charges' relaxations, the points of both curves, and the searches for lower electronic states (190 atoms): 315 s on one H100.", "DD-r²SCAN relaxation of the perfect supercell, and band edges in the primitive cell, in our DFT code (190 atoms): 14 s on one H200.", "HISS in our DFT code: both charges' relaxations, the points of both curves, and the searches for lower electronic states (190 atoms): 349 s on one H100.", "HISS relaxation of the perfect supercell, and band edges in the primitive cell, in our DFT code (190 atoms): 28 s on one H200.", "r²SCAN in our DFT code: both charges' relaxations, the points of both curves, and the searches for lower electronic states (190 atoms): 1,145 s on 32 vCPUs (AMD EPYC).", "r²SCAN relaxation of the perfect supercell, and band edges in the primitive cell, in our DFT code (190 atoms): 12 s on 32 vCPUs (AMD EPYC)."]}